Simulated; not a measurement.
{"formula": "Zn4BeS5", "space_group": "I-4m2", "property": "point defect", "of": {"defect": "Mn on Zn's site", "site": ["Zn", "4e", 0, 0, 0.1981]}, "method": {"name": "r²SCAN supercell at one k-point, searched from several starting structures in PBEsol, corrected for its size, and set against HSE06's band edges", "program": "VASP 6.6.1, with our DFT code for the band edges and the permittivity, and pydefect 0.10.1 for the correction", "known_error": "Twenty-nine levels of Ti to Cu, nearly all in tetrahedral semiconductors, were 0.2 eV from measured ones on average, but both in gaps of over 3.5 eV were 0.8 too high; formation energies were 0.5 eV off for Schottky and Frenkel pairs, nearly all in halides, and a like calculation of neutral oxygen vacancies was 0.8 eV off."}, "notes": ["Where Mn has a partly filled d or f shell, its levels are less sure, since r²SCAN misplaces such a shell.", "The remaining notes are on the crystal's structure and ground state.", "The gap in r²SCAN is typically 20 to 30% too narrow, by our tests."], "caution": "Some of these results are doubtful; see the notes after them.", "structure": {"cell": {"a": 3.726, "c": 26.625}, "sites": [["Zn", "4e", 0, 0, 0.1981], ["Zn", "4e", 0, 0, 0.4057], ["Be", "2a", 0, 0, 0], ["S", "2c", 0, 0.5, 0.25], ["S", "4f", 0, 0.5, 0.042], ["S", "4f", 0, 0.5, 0.6462]], "relaxed_in": "r²SCAN", "starting_structure": "a calculated one, made by putting other elements into a structure from the Materials Project or the Crystallography Open Database and relaxing it with the learned potential PET-OMat"}, "values": {"host_band_gap_eV": 3.75, "stable_charges": [0], "further_charges_may_be_stable": true, "transition_levels": [], "formation_energy_with_fermi_level_at_valence_band_top_eV": {"+2": 0.78, "0": 0.16, "-1": 4.22}, "formation_energy_with_fermi_level_in_mid_gap_eV": 0.16, "growth_for_these_energies": {"favours_the_defect": "most", "chemical_potentials_from_elements_at_0_K_eV": {"Mn": -2.14, "Zn": -1.86}, "in_equilibrium_with": ["the phases into which the crystal would decompose, in its place", "solid ZnS from the Materials Project", "solid MnS from the Materials Project"]}, "unpaired_electrons": {"0": 5}}, "ground_state": {"method": "r²SCAN", "program": "our DFT code", "energy_above_hull_meV_per_atom": 22, "magnetic_order": "none"}, "notes_on_the_results": {"notes": ["Charges from +3 to −1 were calculated, in a supercell of 90 atoms whose images lie 11.2 Å apart. There, at one mean-value k-point, away from Γ, VASP relaxed 23 defect structures with PBEsol, and then, with r²SCAN, the best at each charge that the defect held. A relaxation stops, often at its first step in the second functional, once it is predicted to gain under 4 meV more in the first or 8 meV in the second, and that gain is counted. One that runs out of steps may have up to 50 meV left. The size correction (after Kumagai and Oba) uses a static permittivity of 8.2 to 8.5 by axis. Of two sites it is on the one that is lowest at a charge of +3, by 0.17 eV in PBEsol. Its other charges were started only there, and on another site its levels may differ.", "Aligned by the mean electrostatic potential, HSE06's valence-band top lies 0.47 eV below r²SCAN's, and its conduction-band bottom 0.18 eV above r²SCAN's, whose gap is 3.11 eV with the supercell's settings. Unless it is said below, a deep level stays put while those edges move, so its depth changes by that edge's shift.", "The defect is neutral at every Fermi level, with no level in the gap. No negative state was found to be stable in the gap (though the crossing (0/−1) lies only 0.31 eV inside the conduction band). It isn't clear whether one of its orbitals shifts with a band edge from r²SCAN to HSE06, which leaves its donor level (between 3.39 and 3.75 eV below the conduction-band bottom) unsettled.", "At a charge of 0, with five unpaired electrons and 96% of the atoms' spin on one Mn, it has 4 S at 2.39 Å, where Zn had 4 S at 2.32 Å.", "These energies put the crystal 22 meV per atom above its competing phases of other formulas, which is within the functional's error, so it is taken as level with them, which narrows the chemical potentials' range or fixes them.", "These numbers aren't settled, and are only for information. With the Fermi level at the valence-band top, the formation energy came out at 0.26 eV at a charge of +1.", "With the Fermi level at the valence-band top, the formation energy is 1.72 eV at a charge of +3. By these runs that charge is never stable, and in a larger cell the defect may not keep it.", "Elemental Mn is taken as antiferromagnetic, body-centred cubic δ-Mn. That came out below α-Mn, the real form at room temperature, in the collinear magnetic orders that we calculated.", "At a charge of +2, where it isn't stable, the last carriers may be the band's own, which only so small a cell holds near the defect. Only the nearest neighbours are listed, so longer bonds may be left out. HSE06 often makes so wide a gap too narrow, by a few tenths of an eV or, in the widest, by over 2 eV, so levels may lie further from one edge or both than is given, and one just inside the true gap may be missed. The edges' error also passes into the formation energies of charged states, and of those with a shallow or localised carrier."]}, "run_times": {"this_property": ["Our DFT code, r²SCAN single point (10 atoms, 49 k-points): 4 s on 4 vCPUs (Intel Xeon 6975P-C).", "Our DFT code, HSE06 single point with band energies (10 atoms, 25 k-points, bands at 3 k-points): 27 s on 16 vCPUs (AMD EPYC).", "Our DFT code, r²SCAN single point with band energies (10 atoms, 144 k-points, bands at 4 k-points): 11 s on 4 vCPUs (AMD EPYC).", "Our DFT code, r²SCAN DFPT Γ-point phonons, permittivity and Born charges with their ground state (10 atoms, 49 k-points, further k-points of its own for the field's response): 24 s on 16 vCPUs (AMD EPYC).", "pydefect, finite-size charge corrections, 23 runs: 2 to 4 s each on 4 vCPUs, summing to 64 s.", "Its runs, timed or not, include those on the perfect crystal, and any on an element, but not those behind its hull of competing phases."]}}